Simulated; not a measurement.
{"formula": "Fe2RhIr6", "space_group": "P-1", "property": "orbital make-up of the electronic states", "method": {"name": "r²SCAN, with Löwdin's projections of the states", "program": "our DFT code", "known_error": "In our tests on 61 crystals, our DFT code and VASP agreed within 0.05 eV on a centre and 1 point on a share nine times in ten, but another choice of orbitals often changes a share by 10 to 60% of itself, and typically moves a centre by 0.1 eV, or by 0.3 for an early metal's d and 0.7 for a metal's p."}, "notes": ["Our DFT code projects the states on free atoms' orbitals, made orthogonal by Löwdin's method, and our own script averages over energy, so counts and shares are approximate.", "A shell's centre is the mean energy of the middle 80% of its filled states, over all its element's atoms, and its marks are the means around their 10% and 90% points. Its count includes its share of the bonds, so a formally empty shell has one too.", "Energies are from the Fermi level, and states are counted down to −12 eV. A shell may have gaps between its marks, so its centre is a mean and needn't be a level. Weight in a distant band can pull a mark far out, and the centre too.", "Densities of states are of both spins, and are converged to about 5%, except beside narrow peaks and in dips. Those at the Fermi level are averaged over about 0.1 eV, so beside a steep edge they take in its tail.", "The rest of the states lies in shells that aren't named, such as most elements' outer s, or in no orbital, as between the atoms. Most metals' empty p shells aren't projected on, so their neighbours' counts and shares take in part of that weight.", "These states are calculated without spin–orbit coupling, which would split Ir 5d.", "The remaining notes are on the crystal's structure and ground state.", "r²SCAN puts the magnetic metals Cr, Fe and Co too low in energy beside many of their compounds, so one that has been made can seem unstable, most of all where that element is among its competing phases.", "r²SCAN can give a metal moments that are too large, or that the real one lacks, and can choose the wrong order."], "values": {"filled_shells": {"Fe 3d": {"electrons_per_atom": 6.5, "centre_eV": -3.31, "lower_mark_eV": -5.7, "upper_mark_eV": -0.8}, "Rh 4d": {"electrons_per_atom": 8.2, "centre_eV": -3.3, "lower_mark_eV": -6.3, "upper_mark_eV": -0.9}, "Ir 5d": {"electrons_per_atom": 7.9, "centre_eV": -3.87, "lower_mark_eV": -6.6, "upper_mark_eV": -0.9}}, "states_at_the_fermi_level_per_eV_per_atom": 0.91, "mean_states_per_eV_per_atom_in_ranges_from_the_fermi_level": {"−1.5 to 0 eV": 0.95, "−0.3 to 0 eV": 0.89, "0 to 0.3 eV": 0.94, "0 to 1.5 eV": 1.03}, "shares_at_the_fermi_level_percent": {"Ir 5d": 69, "Fe 3d": 16, "Rh 4d": 9, "the rest": 7}, "states_at_the_fermi_level_per_eV_per_atom_of_its_element": {"Fe 3d": 0.65, "Rh 4d": 0.72, "Ir 5d": 0.93}}, "structure": {"cell": {"a": 4.665, "b": 4.682, "c": 6.732, "alpha": 83.37, "beta": 76.52, "gamma": 59.94}, "sites": [["Fe", "2i", 0.4475, 0.6636, 0.6641], ["Rh", "1a", 0, 0, 0], ["Ir", "2i", 0.1128, 0.337, 0.6644], ["Ir", "2i", 0.2222, 0.9999, 0.3363], ["Ir", "2i", 0.3353, 0.3342, 0.9947]], "relaxed_in": "r²SCAN", "starting_structure": "a calculated one from the Alexandria database"}, "ground_state": {"method": "r²SCAN", "program": "our DFT code", "energy_above_hull_meV_per_atom": 63, "magnetic_order": "antiferromagnetic"}, "notes_on_the_results": {"notes": ["Within 1.5 eV of the Fermi level the density of states, per eV and atom and averaged over about 0.1 eV, is highest (1.34) at the upper end of that range. Within 1.5 eV of the Fermi level it is lowest (0.80) at −0.70 eV."]}, "run_times": {"this_property": ["Our DFT code, r²SCAN single point with density of states (18 atoms, 243 k-points, 1,280-point k-mesh for the density of states, spin-polarised): 3.4 min on 16 vCPUs (AMD EPYC)."]}}